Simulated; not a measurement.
{"formula": "ErBiW2O9", "space_group": "Pnma", "property": "the gap in a hybrid made for molecules, with unscreened exchange at long range", "method": {"name": "a long-range corrected hybrid, starting from the crystal as relaxed in r²SCAN", "program": "dft", "settings": {"hybrid": "CAM-B3LYP"}, "run_in": "CAM-B3LYP", "as_run": ["The DFT code calculated the crystal as relaxed in r²SCAN, with no atom moved, in CAM-B3LYP, which has 19% exact exchange at short range and 65% at long range, with parameters fitted to molecules."], "in_general": "CAM-B3LYP (Yanai et al., 2004) and LC-ωPBE (Vydrov and Scuseria, 2006) lack a crystal's screening. Spin–orbit coupling and zero-point motion are left out. Allowing for those, in our tests CAM-B3LYP's gaps were 1 to 3 eV too wide in semiconductors and main-group oxides, and LC-ωPBE's 4 to 5, reaching 5 and 7 with partly filled d shells. CAM-B3LYP was within about 1 eV in alkali halides and alkaline-earth fluorides. The DFT code gives the levels and the moments. Our own scripts find the band edges, taking levels between the k-mesh's points from a like hybrid of shorter range.", "caveats": ["The 4f electrons of Er are held in the core, so these bands lack their levels, some of which may really lie inside a gap.", "Spin–orbit coupling, which is left out, may narrow this gap. In our tests on 266 insulators with bismuth, pooled over methods from PBE and r²SCAN to hybrids and G₀W₀, it took 0.45 eV off the gap in the median, and up to 1.7.", "Our PAW files hold the 4f electrons of Er in the core, as those of a trivalent ion, so its 4f moments and levels are left out unless a method treats that shell by name."]}, "notes": ["The DFT code calculated the crystal as relaxed in r²SCAN, with no atom moved, in CAM-B3LYP, which has 19% exact exchange at short range and 65% at long range, with parameters fitted to molecules.", "The 4f electrons of Er are held in the core, so these bands lack their levels, some of which may really lie inside a gap."], "values": {"band_gap_by_CAM-B3LYP_in_eV": 7.2}, "structure": {"cell": {"a": 31.866, "b": 5.627, "c": 3.935}, "sites": [["Er", "4c", 0.1678, 0.25, 0.2371], ["Bi", "4c", 0.0277, 0.25, 0.7872], ["W", "4c", 0.2937, 0.25, 0.2957], ["W", "4c", 0.4199, 0.25, 0.7906], ["O", "4c", 0.2387, 0.25, 0.229], ["O", "4c", 0.2975, 0.25, 0.7482], ["O", "4c", 0.426, 0.25, 0.2453], ["O", "8d", 0.0292, 0.5213, 0.2383], ["O", "8d", 0.1141, 0.5012, 0.2366], ["O", "8d", 0.1788, 0.0283, 0.7326]], "relaxed_in": "r²SCAN", "starting_structure": "a calculated one from the Materials Project"}, "notes_on_the_results": {"notes": ["Band gap (CAM-B3LYP): 7.20 eV, indirect, from a point near k = (0, 0.33, 0) to Γ. The least direct gap is 7.36 eV, at a point near k = (0, 0.23, 0). Spin–orbit coupling, which is left out, may narrow this gap. In our tests on 266 insulators with bismuth, pooled over methods from PBE and r²SCAN to hybrids and G₀W₀, it took 0.45 eV off the gap in the median, and up to 1.7. r²SCAN's own gap is 3.27 eV, from a point near k = (0, 0.4, 0.5) to Γ, and its least direct gap is 3.50 eV. Here k is in the reciprocal axes of the conventional cell."]}, "run_times": {"this_calculation": ["CAM-B3LYP single point (52 atoms, 18 k-points): 4.0 min on 32 vCPUs (AMD EPYC).", "The DFT code, double-range-separated hybrid single point with band energies (52 atoms, 18 k-points, bands at 10 k-points): 12 min on 32 vCPUs (AMD EPYC).", "Together these used 8.5 vCPU-hours."]}}